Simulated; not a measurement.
{"formula": "CsVO3", "space_group": "Pbcm", "property": "the band gap in LAK, TASK, mTASK or HLE17, semilocal stand-ins for a hybrid", "method": {"name": "a meta-GGA made for gaps, starting from the crystal as relaxed in r²SCAN", "program": "VASP 6.6.1", "settings": {"functional": "mTASK"}, "run_in": "mTASK", "in_general": "Each meta-GGA is self-consistent on the ground state's structure and magnetic order, without spin–orbit coupling. Against measured gaps, our mean signed errors for s–p semiconductors and for insulators over 4.5 eV were: TASK +0.1 and −0.5 eV, mTASK +0.4 and +0.5, LAK −0.2 and −2.4, HLE17 −0.3 and −1.7, and r²SCAN −0.6 and −2.5. All were low for oxides with empty d shells, and TASK averaged −0.7 in oxides and fluorides. VASP gives the levels, and our own scripts find the band edges. Any check in GPAW calls Libxc through a wrapper of our own for LAK and HLE17, and makes some of its PAW files afresh."}, "structure": {"cell": {"a": 5.458, "b": 12.305, "c": 5.783}, "sites": [["Cs", "4d", 0.0859, 0.0977, 0.25], ["V", "4d", 0.4494, 0.8279, 0.25], ["O", "4c", 0.4588, 0.25, 0], ["O", "4d", 0.1514, 0.8471, 0.25], ["O", "4d", 0.4102, 0.4451, 0.25]], "relaxed_in": "r²SCAN", "starting_structure": "a measured one from the Crystallography Open Database"}, "values": {"band_gap_in_mTASK_in_eV": 4.15, "excess_of_the_least_direct_gap_over_the_band_gap_in_mTASK_in_eV": 0.01}, "notes_on_the_results": {"notes": ["Band gap in mTASK, by VASP, on the structure that r²SCAN gave: 4.15 eV, indirect, from a point near k = (0.5, 0, 0.33) to the zone-boundary point k = (0.5, 0, 0). The least direct gap is 4.16 eV, at the zone-boundary point k = (0.5, 0, 0). Here k is in the reciprocal axes of the conventional cell.", "Band gap in r²SCAN itself, by our DFT code in the ground state: 3.49 eV, indirect, from a point near k = (0.5, 0, 0.36) to the zone-boundary point k = (0.5, 0, 0)."]}, "run_times": {"this_calculation": ["VASP, mTASK ground state and band-edge search (20 atoms, 24 k-points): 11 min on 16 vCPUs (AMD EPYC)."]}}